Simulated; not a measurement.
{"formula": "BaScGe", "space_group": "P4/nmm", "property": "plasma frequency and Fermi velocity", "method": {"name": "r²SCAN", "program": "The DFT code and BoltzTraP2 26.3.1", "known_error": "In our tests on 28 metals, its plasma frequencies missed the measured ones by 13% in the median and were mostly too high, most of all in the magnets Fe and FeSn, at 1.7 and 2.6 times the measured."}, "notes": ["BoltzTraP2 interpolated the bands from 288 irreducible k-points. The sums over the Fermi surface are at 300 K, without spin–orbit coupling. The plasma frequency is Drude's, unscreened. All electrons are taken to have one mean free path λ, which isn't calculated. Correlations that make electrons heavier are left out.", "These are the figures of the magnetic order that is given, and can change much with that order.", "The remaining notes are on the crystal's structure and ground state.", "r²SCAN can give a metal moments that are too large, or that the real one lacks, and can choose the wrong order."], "structure": {"origin_choice": 2, "cell": {"a": 4.827, "c": 7.65}, "sites": [["Ba", "2c", 0.25, 0.25, 0.3575], ["Sc", "2a", 0.75, 0.25, 0], ["Ge", "2c", 0.25, 0.25, 0.8151]], "relaxed_in": "r²SCAN", "starting_structure": "a calculated one from the Alexandria database"}, "values": {"plasma_frequency_eV": 1.88, "rms_fermi_velocity_1e5_m_per_s": 3.18, "resistivity_times_mean_free_path_1e-16_ohm_m2": 46.1, "lowest_plasma_frequency_eV": 1.81, "highest_plasma_frequency_eV": 1.92, "resistivity_times_mean_free_path_along_best_axis_1e-16_ohm_m2": 45.4, "resistivity_times_mean_free_path_along_worst_axis_1e-16_ohm_m2": 47.5, "spin_polarisation_of_current_percent": 29}, "ground_state": {"method": "r²SCAN", "program": "dft", "energy_above_hull_meV_per_atom": 40, "magnetic_order": "ferromagnetic"}, "notes_on_the_results": {"notes": ["The plasma frequency is 1.92 eV in the ab plane and 1.81 along c, with a root mean square of 1.88.", "The resistivity times λ is 45.4 × 10⁻¹⁶ Ω m² in the ab plane and 47.5 along c, with a harmonic mean of 46.1.", "The mean plasma frequency is 1.51 eV for the majority spin and 1.12 eV for the minority spin, which add in squares. In these sums the two spins have 0.24 and 0.16 states per eV and atom, with root-mean-square velocities of 3.30 and 3.00 × 10⁵ m/s. With one relaxation time, the current's spin polarisation is 29%, in favour of the majority spin."]}, "run_times": {"this_property": ["r²SCAN single point with band energies, 5 runs (6 atoms, 512 k-points, spin-polarised): from 12 s (bands at 50 k-points) to 22 s (bands at 320 k-points) on 16 vCPUs (AMD EPYC), summing to 87 s.", "BoltzTraP2, band interpolation and Boltzmann transport, 3 runs (6 atoms): from 3 s (8 bands, 50 irreducible k-points) to 4 s (9 bands, 288 irreducible k-points) on 4 vCPUs (AMD EPYC), summing to 11 s.", "Together these used 24 vCPU-minutes."]}}